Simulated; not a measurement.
{"reaction": "[Ga(H₂O)₆]³⁺ + C₂H₄N₄ ⇌ [Ga(C₂H₄N₄)(H₂O)₅]³⁺ + H₂O", "what": "Binding of C₂H₄N₄, to give Ga(III) with 1 × 3-amino-1,2,4-triazole, at a net charge of +3", "ligand": {"name": "3-amino-1,2,4-triazole", "as_a_neutral_molecule": "C₂H₄N₄", "SMILES_without_its_movable_protons,_and_with_its_donors_numbered": "c1[n:3]c(N)[n-:1][n:2]1"}, "about": "An equilibrium in water at 25 °C and infinite dilution, of the sort that decides what wet etches, cleans and polishes dissolve and keep in solution. A complex here has one central atom, and is given in its lowest form found, with whatever number of bound waters that has. Ions and ligands are crossed to fill series, so many of these species would really precipitate, polymerise or react further, or form too slowly to be seen, and none of that is considered.", "series": ["Binding of C₂H₄N₄, to give M(III) with 1 × 3-amino-1,2,4-triazole, at a net charge of +3", "Binding of L, with a charge of 0, to give Ga(III) with 1 × L, at a net charge of +3", "Binding of C₂H₄N₄, to give Ga(III) with n × 3-amino-1,2,4-triazole, at a net charge of +3"], "method": {"solvent": "There are two models of the water, both inside a continuum. The fuller one gives each solute 12 explicit outer waters, beyond any that are bound to its centre. The other has no outer waters. The continuum has no hydrogen bonds, and hydrates small or highly charged ions too weakly, so without outer waters a reaction that neutralises charge is often too favourable by many powers of ten.", "structures": "The learned potential OrbMol-v2, with a cheap continuum and corrections from DFT, searched the number of bound waters, the donors, the protons' places, the shape and the conformation. The lowest forms were then relaxed in B3LYP-D4 by PySCF, in C-PCM water with SMD's radii, with def2-SVP on H to F, def2-TZVP on heavier atoms (less the main groups' f functions), and diffuse functions on N, chalcogens and halogens. They were ranked by their free energy in ωB97M-V, the main method, less 8 kJ/mol for each bound water, which is our estimate of its gain from outer waters. The lowest was given outer waters, as were any close second and any likely form with one or two more bound waters, which may last only among outer ones. The lowest of those was then taken, by that method and the potential's vibrations, or by DFT's own where those were in doubt. It's used in every method. The model with no outer waters uses the form from which that cluster was begun, which needn't be its own lowest. Except under its clusters, a species is described below as it is with no outer waters.", "outer_waters": "The learned potential searched about 250 arrangements of the outer waters on that form, and B3LYP-D4 relaxed the whole of the likeliest cluster in which the solute keeps its protons and ligands. Its vibrations are from one-sided differences of DFT's forces, less the potential's estimate of their anharmonic error. A solute X has the chemical potential of X(H₂O)₁₂, less that of (H₂O)₁₂ at a twelfth of the liquid's concentration. One minimum so stands for the liquid's many arrangements. Bound waters may come off as it relaxes, which leaves more than 12 outer ones, and those further ones are subtracted at water's own chemical potential. The solute's conformation isn't searched again among the waters, so it may keep an inner hydrogen bond that they would really open. A free ligand, or an ion with only water's ligands, usually has the mean of two or three independent searches. Any CCSD(T) value with outer waters is ωB97M-V's, plus what CCSD(T) changes in the reaction without them, in which each proton is for this counted as H₃O⁺ less H₂O. There is none if a species has another form among the waters.", "free_energies": "All methods share the terms for nuclear motion: a rigid rotor with B3LYP-D4's unscaled harmonic vibrations, from differences of its forces, with Grimme's free-rotor entropy for modes under about 100 cm⁻¹. Small imaginary wavenumbers, which waters' nearly free turns often give, count as real. The terms include the spin's multiplicity and the symmetry number, which for a complex and its clusters is that of its donors on the nearest ideal polyhedron, halved if it's chiral and its ligand isn't. A linear complex has the whole molecule's, if that is larger. Other forms, conformers and orbital degeneracy aren't counted. Solutes are at 1 mol/L, and water is the pure liquid.", "energies": "Final energies are single points by PySCF, in the def2-TZVPD basis with density fitting, in SMD's continuum of water at 25 °C, with SMD18's radii for Br and I and at least 2 Å for each metal. Elements past Kr have def2's scalar-relativistic core potentials, and there is no other relativity, no spin–orbit coupling and no counterpoise correction. The second continuum is C-PCM, with 1.2 times the van der Waals radii (1.32 Å for H, and at least 2.4 Å for metals) and no surface tensions. The values in a vacuum are on the same structures. There most ions with two or more negative charges don't bind their last electrons, which only the basis holds in. CCSD(T) is a composite estimate of its basis limit in a vacuum, with ωB97M-V's solvation energy added: Hartree–Fock in quadruple zeta, MP2's correlation extrapolated from triple and quadruple zeta (both by PySCF), and Psi4's DLPNO-CCSD(T) less its local MP2 in triple zeta, with its normal cut-offs, but for a tight one on pairs and looser ones on triples. The bases are jun-cc-pV(n+d)Z for H, B to F and Al to Cl, cc-pwCVnZ for the d block, and aug-cc-pwCVnZ less its highest diffuse shell for the heavier p block, with core potentials from Cu on. The d block's outer cores and the heavier p block's d shells are correlated, and other cores are frozen. On 14 small reactions of ours, the local approximation was 0.014 eV (0.6% of their mean size) from canonical CCSD(T) on average, and at most 0.04 eV (3%), and bound every complex a little too weakly.", "water": "With outer waters, a water molecule's chemical potential is the step from (H₂O)₁₂ to (H₂O)₁₃, by the means of about 16 searches of each. Without them, it's that of one molecule in the continuum, at 55.34 mol/L.", "properties": "Charges, spins and Wiberg's bond orders are of ωB97M-V's orbitals in SMD, in intrinsic atomic orbitals that are built on the free atoms' Hartree–Fock orbitals. The frontier levels are that calculation's too, where the lowest empty one is often a diffuse state, and the dipole is about the centre of mass.", "tests": "Of 464 species that were searched again with twice the starts, 13 came out over 14 kJ/mol lower with outer waters, which is 2.5 powers of ten in a constant, and 13 as much higher. The largest fall was 25 kJ/mol. Of 925 searches of outer waters on ions that had several, 1 ended over 25 kJ/mol above their middle one, or the lower of two. Such a stray is left out, but wouldn't be noticed in a complex with a ligand, which nearly always has only one. In 189 reactions with no outer waters, ωB97M-V/def2-QZVPPD was 2.9 kJ/mol from the main method on average (4.2% of their free energies' mean size). In 189 reactions with no outer waters, ωB97M-V by Psi4 was 0.9 kJ/mol from the main method on average (1.3% of their free energies' mean size).", "runs": "The runs below include those on rival forms, whose warnings needn't apply to the forms that are used."}, "results": [{"model": "with 12 outer waters", "equation": "[Ga(H₂O)₆]³⁺ + C₂H₄N₄ ⇌ [Ga(C₂H₄N₄)(H₂O)₅]³⁺ + H₂O", "known_error": "Against 553 binding constants that were measured, or follow from measured constants, ωB97M-V's values with 12 outer waters were 2.5 powers of ten off on average (50% of their mean size), with a mean error of +1.8. The other methods' average misses were: PBE0-D3(BJ) 3.3, r²SCAN-D4 2.9, CCSD(T) 2.5 (on 131). Between like-charged cases that differ only in the ion or the ligand, the 2741 changes were off by 67% of their measured mean size, and 92% of the 1754 of a power of ten or more had the right sign. Within one oxidation state, the 2708 changes were off by 67% of their measured mean size, and 92% of the 1736 of a power of ten or more had the right sign. The check of ωB97M-V, whose marks were 2 powers of ten, 50% and 85%, was missed. For the 270 with a ligand that we class, like this one, as binding by one donor, the mean error was +0.3, with a standard deviation of 1.9. For the 7 with this ion, the mean error was +3.3, with a standard deviation of 3.2. Too few have this case's charges or this ligand to give an error for those.", "scatter": "Independent searches of one solute's outer waters scatter by about 6 kJ/mol, which here is a standard deviation of about 1.3 in the value.", "log₁₀ K of binding": {"ωB97M-V": 4.7, "PBE0-D3(BJ)": 4.9, "r²SCAN-D4": 4.2, "CCSD(T)": 4.7}, "agreement": "The 4 methods agree in sign, and span 0.7, or 15% of ωB97M-V's value. They share the structures and the model of the water, whose errors aren't in that spread."}, {"model": "with no outer waters", "equation": "[Ga(H₂O)₆]³⁺ + C₂H₄N₄ ⇌ [Ga(C₂H₄N₄)(H₂O)₅]³⁺ + H₂O", "known_error": "Against 553 binding constants that were measured, or follow from measured constants, ωB97M-V's values with no outer waters were 9.3 powers of ten off on average (185% of their mean size), with a mean error of +9.3. The other methods' average misses were: PBE0-D3(BJ) 10.0, r²SCAN-D4 10.1, LC-ωPBE-D3(BJ) 10.4, CCSD(T) 9.1 (on 188). Between like-charged cases that differ only in the ion or the ligand, the 2741 changes were off by 121% of their measured mean size, and 93% of the 1754 of a power of ten or more had the right sign. Within one oxidation state, the 2708 changes were off by 120% of their measured mean size, and 93% of the 1736 of a power of ten or more had the right sign. The check of ωB97M-V, whose marks were 2 powers of ten, 50% and 85%, was missed. For the 270 with a ligand that we class, like this one, as binding by one donor, the mean error was +6.9, with a standard deviation of 5.1. For the 7 with this ion, the mean error was +16.2, with a standard deviation of 8.6. Too few have this case's charges or this ligand to give an error for those.", "log₁₀ K of binding": {"ωB97M-V": 3.5, "PBE0-D3(BJ)": 4.3, "r²SCAN-D4": 3.2, "LC-ωPBE-D3(BJ)": 4.9, "CCSD(T)": 3.5}, "agreement": "The 5 methods agree in sign, and span 1.7, or 49% of ωB97M-V's value. They share the structures and the model of the water, whose errors aren't in that spread.", "in_another_continuum": {"ωB97M-V in C-PCM": 6.1}}], "free_energy's_parts_kJ_per_mol": {"ωB97M-V energy in a vacuum": -189.1, "ωB97M-V SMD solvation": 146.3, "B3LYP-D4 nuclear motion, with spin and symmetry": 22.6, "total with no outer waters": -20.2, "ωB97M-V change to the model with outer waters": -6.9, "total with 12 outer waters": -27.0}, "species": [{"species": "[Ga(H₂O)₆]³⁺", "spin": "singlet", "coordination_number": 6, "shape": "octahedral", "bonds_to_the_centre": [{"donor": "H₂O", "B3LYP-D4_lengths_Å": [1.991, 1.992, 1.993, 1.997, 1.997, 1.997], "ωB97M-V_bond_orders": [0.4, 0.4, 0.4, 0.41, 0.41, 0.41]}], "ωB97M-V_charges_e": {"Ga": 1.45, "H₂O, on average": 0.26}, "most_positive_proton": {"on": "O", "ωB97M-V_charge_e": 0.459, "B3LYP-D4_bond_length_Å": 0.974}, "ωB97M-V_levels_eV": {"highest filled": -13.334, "lowest empty": 0.024}, "ωB97M-V_dipole_D": 5.44, "ωB97M-V_SMD_solvation_energy_kJ_per_mol": -2002.0, "CCSD_T1_diagnostic": 0.0099, "B3LYP-D4_zero_point_energy_kJ_per_mol": 399.4, "symmetry_number": 24, "searched": {"relaxations by the learned potential": 264, "constitutions ranked by DFT": 7, "forms that DFT began to relax": 4}, "its_clusters_with_outer_waters": [{"hydrogen_bonds_given_to_the_outer_waters": 12, "hydrogen_bonds_taken_from_them": 1, "ωB97M-V_charge_on_them_e": 1.03, "B3LYP-D4_bonds_to_the_centre_Å": {"H₂O": [1.981, 1.985, 1.989, 1.994, 2.031, 2.034]}, "ωB97M-V_chemical_potential_less_that_with_no_outer_waters_kJ_per_mol": -91.6}, {"hydrogen_bonds_given_to_the_outer_waters": 12, "hydrogen_bonds_taken_from_them": 2, "ωB97M-V_charge_on_them_e": 1.04, "B3LYP-D4_bonds_to_the_centre_Å": {"H₂O": [1.981, 1.982, 1.991, 1.997, 2.013, 2.026]}, "ωB97M-V_chemical_potential_less_that_with_no_outer_waters_kJ_per_mol": -92.7}, {"hydrogen_bonds_given_to_the_outer_waters": 12, "hydrogen_bonds_taken_from_them": 1, "ωB97M-V_charge_on_them_e": 1.04, "B3LYP-D4_bonds_to_the_centre_Å": {"H₂O": [1.988, 1.988, 1.991, 1.993, 2.008, 2.031]}, "ωB97M-V_chemical_potential_less_that_with_no_outer_waters_kJ_per_mol": -103.5}]}, {"species": "C₂H₄N₄", "spin": "singlet", "the_ligands'_movable_protons_are_on": {"ring N (like atom 2)": 1}, "most_positive_proton": {"on": "N", "ωB97M-V_charge_e": 0.373, "B3LYP-D4_bond_length_Å": 1.018}, "ωB97M-V_most_negative_donor's_charge_e": -0.55, "ωB97M-V_levels_eV": {"highest filled": -8.644, "lowest empty": 1.263}, "ωB97M-V_dipole_D": 2.88, "ωB97M-V_SMD_solvation_energy_kJ_per_mol": -58.5, "CCSD_T1_diagnostic": 0.0147, "B3LYP-D4_zero_point_energy_kJ_per_mol": 200.9, "symmetry_number": 1, "searched": {"relaxations by the learned potential": 132, "constitutions ranked by DFT": 3, "forms that DFT began to relax": 3}, "other_forms": [{"form": "C₂H₄N₄", "spin": "singlet", "the_ligands'_movable_protons_are_on": {"ring N (like atom 1)": 1}, "free_energy_above_it_with_no_outer_waters_kJ_per_mol": {"ωB97M-V": -3.2, "PBE0-D3(BJ)": -3.6, "r²SCAN-D4": -3.1, "LC-ωPBE-D3(BJ)": -4.1}}], "forms_compared_with_outer_waters": {"about": "Each is from its own search, and as DFT left it. Their free energies are by ωB97M-V and the learned potential's vibrations, and are unsure by about 10 kJ/mol. ", "forms": [{"form": "C₂H₄N₄", "spin": "singlet", "the_ligands'_movable_protons_are_on": {"ring N (like atom 2)": 1}, "free_energy_kJ_per_mol": 0}, {"form": "C₂H₄N₄", "spin": "singlet", "the_ligands'_movable_protons_are_on": {"ring N (like atom 1)": 1}, "free_energy_kJ_per_mol": 2}]}, "its_clusters_with_outer_waters": [{"hydrogen_bonds_given_to_the_outer_waters": 2, "hydrogen_bonds_taken_from_them": 4, "ωB97M-V_charge_on_them_e": -0.15, "ωB97M-V_chemical_potential_less_that_with_no_outer_waters_kJ_per_mol": 20.0}, {"hydrogen_bonds_given_to_the_outer_waters": 2, "hydrogen_bonds_taken_from_them": 3, "ωB97M-V_charge_on_them_e": -0.11, "ωB97M-V_chemical_potential_less_that_with_no_outer_waters_kJ_per_mol": 19.8}, {"hydrogen_bonds_given_to_the_outer_waters": 1, "hydrogen_bonds_taken_from_them": 3, "ωB97M-V_charge_on_them_e": -0.14, "ωB97M-V_chemical_potential_less_that_with_no_outer_waters_kJ_per_mol": 10.2}]}, {"species": "[Ga(C₂H₄N₄)(H₂O)₅]³⁺", "spin": "singlet", "coordination_number": 6, "shape": "octahedral", "opposite_each_other": ["H₂O and H₂O", "H₂O and H₂O", "H₂O and ring N (like atom 3) of C₂H₄N₄"], "bonds_to_the_centre": [{"donor": "ring N (like atom 3) of C₂H₄N₄", "B3LYP-D4_lengths_Å": [1.987], "ωB97M-V_bond_orders": [0.51]}, {"donor": "H₂O", "B3LYP-D4_lengths_Å": [2.012, 2.014, 2.016, 2.027, 2.029], "ωB97M-V_bond_orders": [0.39, 0.4, 0.39, 0.38, 0.39]}], "ωB97M-V_charges_e": {"Ga": 1.38, "C₂H₄N₄": 0.36, "H₂O, on average": 0.25}, "the_ligands'_movable_protons_are_on": {"ring N (like atom 1)": 1}, "most_positive_proton": {"on": "O", "ωB97M-V_charge_e": 0.458, "B3LYP-D4_bond_length_Å": 0.974}, "ωB97M-V_levels_eV": {"highest filled": -9.48, "lowest empty": 0.147}, "ωB97M-V_dipole_D": 17.07, "ωB97M-V_SMD_solvation_energy_kJ_per_mol": -1883.4, "CCSD_T1_diagnostic": 0.0118, "B3LYP-D4_zero_point_energy_kJ_per_mol": 543.6, "symmetry_number": 4, "searched": {"relaxations by the learned potential": 176, "constitutions ranked by DFT": 26, "forms that DFT began to relax": 9}, "other_forms": [{"form": "[Ga(C₂H₄N₄)(H₂O)₅]³⁺", "spin": "singlet", "shape": "octahedral", "donors": {"ring N (like atom 2) of C₂H₄N₄": 1, "H₂O": 5}, "the_ligands'_movable_protons_are_on": {"ring N (like atom 3)": 1}, "free_energy_above_it_with_no_outer_waters_kJ_per_mol": {"ωB97M-V": 1.9, "PBE0-D3(BJ)": -0.6, "r²SCAN-D4": -2.7, "LC-ωPBE-D3(BJ)": 1.4}}, {"form": "[Ga(C₂H₄N₄)(H₂O)₅]³⁺", "spin": "singlet", "shape": "octahedral", "donors": {"ring N (like atom 1) of C₂H₄N₄": 1, "H₂O": 5}, "the_ligands'_movable_protons_are_on": {"ring N (like atom 3)": 1}, "free_energy_above_it_with_no_outer_waters_kJ_per_mol": {"ωB97M-V": 3.5, "PBE0-D3(BJ)": 1.0, "r²SCAN-D4": -0.1, "LC-ωPBE-D3(BJ)": 2.3}}], "B3LYP-D4_harmonic_wavenumbers_cm⁻¹": "46 82 113 136 153 155 160 170 175 188 194 198 204 220 222 224 251 281 308 332 357 366 404 407 420 457 468 485 487 496 517 560 568 657 739 746 752 755 762 806 840 895 981 1066 1110 1133 1232 1307 1374 1488 1563 1591 1597 1599 1608 1621 1623 1686 3292 3535 3594 3659 3703 3711 3713 3714 3718 3774 3781 3786 3787 3788", "B3LYP-D4_atoms_Å": "Ga 0.000 0.000 0.000; C -2.785 -0.839 -0.691; N -1.695 -0.066 -1.036; C -2.081 0.594 -2.156; N -1.379 1.494 -2.854; N -3.340 0.208 -2.425; N -3.791 -0.696 -1.505; H -2.793 -1.496 0.175; H -0.373 1.535 -2.714; H -1.751 1.826 -3.740; O 1.111 0.537 -1.609; O 1.722 -0.041 1.072; O -0.215 1.937 0.509; O 0.338 -1.958 -0.341; O -0.937 -0.520 1.703; H -3.926 0.511 -3.201; H 1.804 1.208 -1.467; H 1.519 -0.190 -2.113; H 1.665 0.181 2.018; H 2.491 0.438 0.715; H -0.661 2.541 -0.112; H 0.585 2.398 0.820; H 0.087 -2.318 -1.210; H 1.237 -2.282 -0.150; H -0.613 -1.311 2.168; H -1.057 0.177 2.373", "forms_compared_with_outer_waters": {"about": "Each is from its own search, and as DFT left it. Their free energies are by ωB97M-V and the learned potential's vibrations, and are unsure by about 10 kJ/mol. ", "forms": [{"form": "[Ga(C₂H₄N₄)(H₂O)₅]³⁺", "spin": "singlet", "shape": "octahedral", "donors": {"ring N (like atom 3) of C₂H₄N₄": 1, "H₂O": 5}, "the_ligands'_movable_protons_are_on": {"ring N (like atom 1)": 1}, "free_energy_kJ_per_mol": 0}, {"form": "[Ga(C₂H₄N₄)(H₂O)₅]³⁺", "spin": "singlet", "shape": "octahedral", "donors": {"ring N (like atom 2) of C₂H₄N₄": 1, "H₂O": 5}, "the_ligands'_movable_protons_are_on": {"ring N (like atom 3)": 1}, "free_energy_kJ_per_mol": 4}]}, "its_clusters_with_outer_waters": [{"hydrogen_bonds_given_to_the_outer_waters": 11, "hydrogen_bonds_taken_from_them": 1, "ωB97M-V_charge_on_them_e": 0.96, "B3LYP-D4_bonds_to_the_centre_Å": {"ring N (like atom 3) of C₂H₄N₄": [2.035], "H₂O": [1.988, 1.993, 2.004, 2.022, 2.037]}, "ωB97M-V_chemical_potential_less_that_with_no_outer_waters_kJ_per_mol": -95.1}], "the_first_cluster's_B3LYP-D4_atoms_Å": "Ga 0.000 0.000 0.000; C -2.667 -0.660 -1.261; N -1.578 0.178 -1.273; C -1.814 1.017 -2.302; N -1.051 2.079 -2.670; N -2.988 0.679 -2.852; N -3.537 -0.384 -2.197; H -2.785 -1.467 -0.544; H -0.060 1.976 -2.436; H -1.229 2.450 -3.601; O 1.217 0.755 -1.449; O 1.568 -0.344 1.200; O -0.209 1.814 0.786; O 0.260 -1.870 -0.726; O -1.191 -0.713 1.429; H -3.467 1.127 -3.661; H 2.050 1.216 -1.145; H 1.498 0.064 -2.106; H 1.685 0.217 2.014; H 2.467 -0.493 0.800; H -0.872 2.457 0.399; H 0.624 2.331 0.971; H 0.717 -1.863 -1.606; H 0.803 -2.468 -0.135; H -1.113 -1.697 1.608; H -1.059 -0.258 2.315; O 3.998 -2.530 -1.851; H 3.788 -3.437 -1.521; H 4.811 -2.617 -2.372; O -0.954 -3.319 1.906; H -0.028 -3.534 1.658; H -1.024 -3.529 2.850; O 4.013 -0.718 0.179; H 4.066 -1.391 -0.547; H 4.685 -0.970 0.831; O -4.224 1.921 -5.023; H -5.076 2.333 -4.807; H -4.423 1.318 -5.756; O 1.635 -3.471 0.890; H 2.255 -2.902 1.373; H 2.194 -4.078 0.349; O 1.821 1.261 3.329; H 2.017 2.068 2.797; H 2.559 1.145 3.946; O -1.911 3.539 -0.290; H -1.675 3.374 -1.226; H -1.659 4.460 -0.120; O 1.770 -1.419 -2.902; H 2.631 -1.847 -2.661; H 1.609 -1.597 -3.841; O 3.229 -4.956 -0.793; H 2.761 -5.548 -1.405; H 3.920 -5.505 -0.390; O 3.494 1.826 -0.577; H 4.100 2.230 -1.216; H 3.890 0.958 -0.313; O 2.067 3.096 1.351; H 2.697 2.761 0.666; H 2.112 4.064 1.328; O -0.768 0.418 3.785; H -1.357 1.165 3.969; H 0.135 0.806 3.716"}], "run_times": ["a search by a learned potential (OrbMol-v2, with a cheap continuum), with single points by B3LYP-D4 in C-PCM water in PySCF, 3 runs (3 to 22 atoms): 18 to 231 s each on 8 vCPUs (AMD EPYC).", "relaxation of the likeliest forms by B3LYP-D4 in C-PCM water, in PySCF, 2 runs (19 to 26 atoms): 287 to 1,254 s each on 8 vCPUs (AMD EPYC).", "a search by a learned potential (OrbMol-v2, with a cheap continuum), with single points and forces by B3LYP-D4 in C-PCM water in PySCF, 2 runs (22 to 29 atoms): 124 to 1,185 s each on 8 vCPUs (AMD EPYC, Intel Xeon).", "relaxation of the likeliest forms by B3LYP-D4 in C-PCM water, in PySCF, 2 runs (3 to 10 atoms): 17 to 81 s each on 4 vCPUs (AMD EPYC).", "vibrations by B3LYP-D4 in C-PCM water, in PySCF, 3 runs (3 to 10 atoms): 5 to 109 s each on 4 vCPUs (AMD EPYC, Intel Xeon).", "def2-TZVPD single points in PySCF, in four functionals in SMD water, and in ωB97M-V also in C-PCM and a vacuum, 10 runs (3 to 26 atoms): 11 to 1,222 s each on 4 vCPUs (AMD EPYC, Intel Xeon).", "vibrations by B3LYP-D4 in C-PCM water, in PySCF, 4 runs (19 to 26 atoms): 291 to 900 s each on 16 vCPUs (AMD EPYC, Intel Xeon).", "a search of outer waters by a learned potential (OrbMol-v2, with a cheap continuum), 11 runs (46 to 62 atoms): 559 to 1,641 s each on 32 vCPUs (AMD EPYC, Intel Xeon).", "relaxation with outer waters by B3LYP-D4 in C-PCM water, in PySCF, 9 runs (46 to 55 atoms): 310 to 1,029 s each on 16 vCPUs (AMD EPYC, Intel Xeon).", "vibrations with outer waters by B3LYP-D4 in C-PCM water, in PySCF, 12 runs (46 to 62 atoms): 1,449 to 3,912 s each on 32 vCPUs (AMD EPYC, Intel Xeon).", "def2-TZVPD single points in PySCF, in three functionals in SMD water, 9 runs (46 to 55 atoms): 475 to 1,044 s each on 16 vCPUs (AMD EPYC, Intel Xeon).", "relaxation with outer waters by B3LYP-D4 in C-PCM water, in PySCF, 2 runs (62 atoms): 1,060 to 1,111 s each on 32 vCPUs (AMD EPYC).", "def2-TZVPD single points in PySCF, in three functionals in SMD water, 2 runs (62 atoms): 1,424 to 1,616 s each on 32 vCPUs (AMD EPYC, Intel Xeon)."]}